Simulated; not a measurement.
{"formula": "RbLuS2", "space_group": "R-3m", "property": "dielectric response", "method": {"name": "r²SCAN perturbation theory for the field, and r²SCAN+rVV10 finite displacements for the vibrations, at 0 K", "program": "dft", "known_error": "In our tests against measurements, in r²SCAN, electronic permittivities of main-group and closed-shell compounds were typically 4% too high (65 crystals), and static ones under 20 were 4% off (85, mostly measured at room temperature)."}, "notes": ["The indices and the reflectance, at normal incidence, hold well below the gap and above the vibrations, and the polarisability is by Clausius and Mossotti's relation. A single permittivity is a mean over directions, and the single index and the reflectance follow from the mean electronic permittivity. The principal indices are listed lowest first, and the birefringence is their spread.", "Tensors have x along a and y in the plane of a and b, and a Born tensor is that of the atom at its site's listed position, with a row for each direction of the field.", "The listed frequencies are harmonic, at Γ and transverse, with each degenerate set given once. Stability away from Γ wasn't calculated.", "The remaining notes are on the crystal's structure and ground state.", "The gap in r²SCAN+rVV10 is typically 20 to 30% too narrow, by our tests."], "structure": {"cell": {"a": 3.951, "c": 22.792}, "sites": [["Rb", "3a", 0, 0, 0], ["Lu", "3b", 0, 0, 0.5], ["S", "6c", 0, 0, 0.2302]], "relaxed_in": "r²SCAN+rVV10", "starting_structure": "a measured one from the Crystallography Open Database"}, "values": {"static_permittivity": 10.7, "electronic_permittivity": 4.57, "ionic_permittivity": 6.11, "refractive_index": 2.14, "principal_refractive_indices": [1.994, 2.207, 2.207], "birefringence": 0.213, "reflectance_below_the_gap": 0.132, "electronic_polarisability_Å3_per_formula_unit": 13.3, "static_permittivity_tensor": [[12.4, 0, 0], [0, 12.4, 0], [0, 0, 7.23]], "electronic_permittivity_tensor": [[4.87, 0, 0], [0, 4.87, 0], [0, 0, 3.98]], "born_charges_e": [{"site": "Rb", "mean": 1.3, "tensor": [[1.03, 0, 0], [0, 1.03, 0], [0, 0, 1.86]]}, {"site": "Lu", "mean": 3.37, "tensor": [[4.14, 0, 0], [0, 4.14, 0], [0, 0, 1.85]]}, {"site": "S", "mean": -2.34, "tensor": [[-2.58, 0, 0], [0, -2.58, 0], [0, 0, -1.85]]}], "infrared_active_frequencies_cm-1": [75, 128, 183, 247], "permittivity_that_each_adds": [0.0, 0.5, 5.02, 0.58], "other_optical_frequencies_cm-1": [222, 290], "highest_polar_longitudinal_frequency_cm-1": 301}, "ground_state": {"method": "r²SCAN+rVV10", "program": "dft", "energy_above_hull_meV_per_atom": 0, "magnetic_order": "none"}, "notes_on_the_results": {"notes": ["Of the 6.11 that the ions add to the mean permittivity, 5.02 comes from the vibration at 183 cm⁻¹ (kinetic energy 79% S and 18% Lu), 0.58 from that at 247 cm⁻¹ (74% S and 26% Lu) and 0.50 from that at 128 cm⁻¹ (74% Rb and 20% Lu). The polar vibrations' mean frequency, weighted by what each adds and taken over inverse squares, is 179 cm⁻¹.", "The lowest optical vibration's kinetic energy is 71% Rb and 28% Lu, and the highest one's 100% S.", "The structure's symmetry forbids piezoelectricity."]}, "run_times": {"this_property": ["r²SCAN+rVV10 finite-difference Γ-point phonons with their ground state (4 atoms, 100 k-points): 23 s on 4 vCPUs (AMD EPYC).", "r²SCAN DFPT permittivity and Born charges with their ground state (4 atoms, 100 k-points, further k-points of its own for the field's response): 22 s on 4 vCPUs (AMD EPYC).", "Together these used 3.0 vCPU-minutes."]}}